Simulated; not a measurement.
{"material": "amorphous Hf₅₉La₂₂Ti₁₉ oxide", "nominal_atomic_percent": {"Hf": 20.42, "La": 7.61, "O": 65.4, "Ti": 6.57}, "how_its_cells_were_made": "The learned potential PET-MAD-S 1.6 cooled 6 melts of about 101 atoms (starting temperature 4300 to 4500 K) at 96 to 98 K/ps, with its pressure corrected to DFT's, to 45% of their starting temperature, and then to 300 K in a few ps. VASP, in r²SCAN+rVV10 without spin, then relaxed each glass's atoms and volume at 0 K. Springs kept the hot anions from pairing. So fast a quench leaves more disorder than a real glass has, and the composition may really crystallise or unmix.", "cell": "Number 1 of 6. One cell's values scatter about the glass's.", "atoms_in_the_cell": {"Hf": 21, "La": 8, "O": 68, "Ti": 7}, "structure": {"method": "A learned potential's quench, last relaxed in r²SCAN+rVV10 by our DFT code.", "cubic_cell_side_angstrom": 11.148, "positions_angstrom": {"Hf": [[6.1, 8.22, 2.89], [9.12, 4.19, 8.1], [7.26, 0.98, 1.69], [10.54, 0.84, 2.72], [6.61, 4.09, 10.44], [4.63, 0.52, 6.21], [3.15, 5.23, 9.0], [1.83, 4.99, 6.11], [0.5, 4.09, 3.16], [5.56, 5.81, 5.1], [2.08, 10.94, 8.03], [9.49, 10.87, 10.71], [7.36, 10.63, 4.8], [9.01, 6.77, 6.13], [6.57, 6.52, 8.21], [4.72, 7.12, 10.91], [0.64, 2.58, 9.43], [5.19, 2.72, 3.88], [9.26, 3.44, 0.9], [5.13, 3.43, 7.33], [2.12, 1.64, 4.48]], "La": [[3.33, 2.74, 0.89], [6.15, 10.53, 9.2], [0.14, 9.51, 5.43], [4.1, 8.26, 6.84], [8.37, 2.83, 4.94], [9.0, 6.84, 11.09], [2.86, 6.84, 3.11], [0.46, 8.01, 8.82]], "O": [[5.28, 1.44, 2.02], [6.54, 6.24, 10.3], [8.67, 6.27, 8.28], [7.04, 6.87, 6.2], [2.51, 0.62, 6.26], [10.26, 8.05, 6.96], [4.23, 9.07, 2.25], [1.92, 8.45, 0.95], [10.52, 5.03, 1.55], [9.29, 4.8, 6.1], [7.26, 2.44, 0.2], [1.03, 2.1, 2.58], [9.33, 1.37, 1.06], [4.83, 4.73, 3.49], [2.19, 1.38, 9.24], [5.58, 1.5, 7.72], [6.3, 10.41, 2.81], [10.08, 9.8, 3.21], [1.17, 3.29, 5.08], [7.68, 8.75, 4.21], [6.99, 4.15, 8.32], [6.95, 6.19, 3.56], [4.1, 2.47, 5.61], [7.81, 8.0, 1.71], [6.26, 3.85, 5.54], [11.12, 3.84, 8.1], [5.21, 4.23, 0.82], [9.86, 3.03, 3.06], [4.89, 7.68, 4.45], [3.32, 2.66, 3.15], [2.02, 3.98, 10.21], [1.41, 8.73, 3.51], [5.26, 6.74, 1.69], [4.37, 6.91, 8.92], [3.36, 5.95, 5.34], [2.99, 6.19, 10.92], [9.85, 7.24, 4.39], [1.0, 5.68, 4.3], [7.55, 10.77, 0.24], [8.46, 0.76, 3.41], [5.78, 10.03, 5.91], [4.75, 3.92, 9.4], [1.92, 9.77, 9.75], [5.12, 5.58, 7.1], [4.54, 9.11, 10.7], [6.35, 8.47, 8.37], [10.34, 1.17, 9.55], [7.79, 4.95, 1.08], [3.76, 0.17, 4.12], [6.3, 1.24, 4.91], [8.87, 4.21, 10.15], [0.07, 10.96, 7.5], [1.94, 4.77, 1.84], [0.39, 0.53, 4.46], [8.89, 10.96, 6.04], [3.05, 3.92, 7.4], [8.95, 2.28, 7.28], [4.09, 10.45, 7.88], [0.04, 10.74, 1.14], [1.93, 9.02, 7.03], [0.1, 6.25, 10.38], [9.93, 8.98, 10.33], [6.99, 3.24, 2.92], [0.0, 3.24, 0.08], [1.78, 6.18, 7.77], [10.46, 7.72, 1.73], [3.23, 0.15, 1.03], [8.43, 10.85, 8.85]], "Ti": [[0.47, 9.07, 1.98], [4.42, 10.86, 2.52], [9.5, 0.54, 7.66], [0.88, 5.03, 0.27], [6.32, 5.01, 2.23], [9.13, 8.21, 3.05], [2.89, 9.73, 0.12]]}}, "density": {"method": "The volume that VASP's r²SCAN+rVV10 gave after the learned potential's quench.", "known_error": "It was 4% from the measured density (root mean square) in 45 oxide glasses and dense films.", "g_per_cm3": 7.53}, "thermal_conductivity": {"method": "Calculated by the harmonic theory of Allen and Feldman, in r²SCAN+rVV10 without spin, by our plane-wave PAW DFT code. That relaxed the cell's atoms again at its volume, to 0.003 eV/Å, and found its force constants by perturbation theory, at 500 eV and Γ. They were interpolated to 4×4×4 wavevectors, with the long-ranged forces of the Born charges. A mode's diffusivity sums its couplings to the others by the heat flux, and we gave that sum's delta function a Gaussian's standard deviation of 1.1 meV, which is four spacings of the lower half of the modes. The modes have Bose–Einstein statistics, and the structure is frozen at every temperature. Anharmonicity, the long free paths of sound waves, any electrons' heat and a film's interfaces are left out.", "known_error": "It usually reads low, and it failed its check on films. For about 55 bulk oxide glasses at room temperature, it gave a median 0.8 of the measured value, and 0.65 to 1.1 for eight in ten. About a quarter of those were measured as diffusivities, which we multiplied by our own heat capacities. For 19 oxide and nitride films the median was 0.8 too, but that range was 0.5 to 1.6, and it predicted the changes between one laboratory's films no better than assuming none. In–Zn and In–Ga–Zn oxides read 0.45 to 0.75, and no oxide of Hf or Zr could be checked. Other temperatures are nearly unchecked, and the cold values can be much lower still, as Si₃N₄'s was at 100 K.", "at_300_k_w_per_m_k": 0.758, "along_x_y_and_z_at_300_k_w_per_m_k": [0.779, 0.714, 0.782], "by_temperature_w_per_m_k": {"100 K": 0.362, "150 K": 0.504, "200 K": 0.615, "250 K": 0.698, "300 K": 0.758, "400 K": 0.835, "500 K": 0.878, "600 K": 0.904}}, "dielectric_response": {"method": "Perturbation theory in r²SCAN+rVV10 by our DFT code, on a shifted 2×2×2 mesh, with the ions' part from the harmonic modes at Γ. One soft mode can dominate that part in a cell.", "known_error": "These weren't themselves checked against measurements. In 356 oxide cells both constants were a median 2% above those of a method in VASP, whose static constant erred by about 25% against measured oxides. That one was 1.6 to 1.8 times too high for five of nine films with much La or Zr, and only 0.4 to 0.6 of the four highest measured constants, those of Nb₂O₅, SrTa₂O₆, LaLuO₃ and a bismuth borate.", "electronic_dielectric_constant": 4.34, "static_dielectric_constant": 20.1, "mean_born_charges_e": {"Hf": 4.86, "La": 4.38, "O": -2.48, "Ti": 4.5}}, "run_times": ["r²SCAN+rVV10 relaxation, perturbation theory with a field and Allen–Feldman sums in our DFT code (104 atoms): 993 s on 16 vCPUs (AMD EPYC)."]}